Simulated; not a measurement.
{"formula": "BiZrS2", "space_group": "C2/c", "property": "relaxed structure and formation energy", "method": {"name": "r²SCAN", "program": "our DFT code", "known_error": "On compounds other than oxides and halides in our tests, it missed measured formation enthalpies by 0.06 eV per atom and volumes by 1.6% on average. Its competing phases and elements may have used any of our builds. Put on one zero, their energies agreed within 0.13 meV per atom in nine of ten, but about one magnetic run in fifty ended in another state."}, "notes": ["A learned potential took the relaxation's first steps, and DFT finished it. No distortion of lower symmetry was looked for, except any that an order of spins or orbitals brings, so the crystal may be unstable against one.", "The values with spin–orbit coupling rest on a further run, with no atom moved. All the others leave it out. In our tests on six compounds, our DFT code and VASP differed by 0.01 eV per atom on average in the coupling's effect on the formation energy.", "The hull is built from a list of measured and predicted phases of these elements, in the same method. Most of those were relaxed by a learned potential and then loosely by DFT, which in a few left the potential's cell as it was.", "In our tests the cohesive energies of 22 transition metals missed by 0.4 eV per atom on average, and a compound carries its elements' errors in proportion.", "Without spin–orbit coupling, which lowers free atoms of Tl, Pb, Bi and Po, the cohesive energy is too high.", "The states at the Fermi level are averaged over about 0.1 eV.", "Our list of phases has no other structure of this formula, so none was compared."], "values": {"formation_energy_eV_per_atom": -1.23, "energy_above_hull_meV_per_atom": 115, "cohesive_energy_eV_per_atom": 4.7, "band_gap_eV": 0.0, "states_at_fermi_level_per_eV_per_atom": 0.47, "unenhanced_sommerfeld_coefficient_mJ_per_K2_per_mol_of_atoms": 1.1, "density_g_per_cm3": 6.16, "volume_Å3_per_atom": 24.55, "magnetic_order": "none", "formation_energy_with_spin_orbit_eV_per_atom": -1.248, "band_gap_with_spin_orbit_eV": 0.0, "states_at_fermi_level_with_spin_orbit_per_eV_per_atom": 0.45, "dimensions_of_bonding": 3, "is_polar": false, "nearest_neighbours_Å": {"Zr–S": 2.57, "Bi–S": 2.88}, "neighbours": {"Bi": "2 S at 2.88 Å (168° apart) and 2 Bi at 3.34 Å", "Zr": "6 S (2 at 2.57 and 4 at 2.58 Å) and 6 Zr (2 at 3.57 and 4 at 3.60 Å) [ZrS₆ octahedron]", "S": "3 Zr (1 at 2.57 and 2 at 2.58 Å) and 1 Bi at 2.88 Å"}, "lowest_mixture_of_other_formulas": [{"formula": "ZrS2", "space_group": "P-3m1", "share_of_atoms": 0.75, "formation_energy_eV_per_atom": -1.793, "structure_is_from": "the Materials Project"}, {"formula": "Bi", "share_of_atoms": 0.25}], "energy_above_that_mixture_meV_per_atom": 115}, "structure": {"cell": {"a": 17.7, "b": 3.567, "c": 6.262, "beta": 96.44}, "sites": [["Bi", "4e", 0, 0.1624, 0.25], ["Zr", "4c", 0.25, 0.25, 0], ["S", "8f", 0.1628, 0.247, 0.3041]], "relaxed_in": "r²SCAN", "before_relaxation": {"source": "a calculated one from the Alexandria database", "space_group": "C2/c", "cell": {"a": 17.868, "b": 3.575, "c": 6.217, "beta": 96.13}, "sites": [["Bi", "4e", 0, 0.1866, 0.25], ["Zr", "4c", 0.25, 0.25, 0], ["S", "8f", 0.1622, 0.2478, 0.3057]]}}, "notes_on_the_results": {"notes": ["Through its 6 S, Zr shares edges with 6 Zr. That count leaves out Bi.", "The formation energy is relative to rhombohedral Bi, ω-Zr (lower in r²SCAN than its usual form) and orthorhombic S₈.", "No lower state came from starting with parallel or opposed spins."]}, "run_times": {"relaxation_and_ground_state": ["The learned potential PET-MAD, first guess at the structure, which DFT may not use (8 atoms): 14 s on 4 vCPUs (Intel Xeon).", "Our DFT code, r²SCAN single point, 5 runs (8 atoms): from 15 s (160 k-points, light settings) to 29 s (160 k-points, spin-polarised, light settings) on 4 vCPUs (Intel Xeon), summing to 96 s.", "Our DFT code, r²SCAN single point, 4 runs: from 7 s (8 atoms, 160 k-points, spin-polarised, light settings) to 20 s (32 atoms, 40 k-points, spin-polarised, light settings) on 16 vCPUs, summing to 56 s.", "Our DFT code, r²SCAN relaxation, 2 runs (8 atoms): 13 s (225 k-points, 6 steps) and 23 s (480 k-points, 5 steps) on 16 vCPUs.", "Our DFT code, r²SCAN single point with band energies (8 atoms, 288 k-points, bands at 325 k-points): 23 s on 16 vCPUs (Intel Xeon).", "Our DFT code, r²SCAN single point with density of states (8 atoms, 135 k-points, 1,080-point k-mesh for the density of states): 7 s on 16 vCPUs (AMD EPYC).", "Our DFT code, r²SCAN+SOC single point with density of states (8 atoms, 135 k-points, 1,080-point k-mesh for the density of states): 39 s on 16 vCPUs (Intel Xeon).", "Together these used 50 vCPU-minutes."]}}